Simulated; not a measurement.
{"material": "amorphous SiO₂/largely crystalline HfO₂ with an oxide layer of 75% C and 25% Dy", "family": "dipole layers between amorphous silica and largely crystalline hafnia", "design": {"dopant": "Dy", "codopant": "C", "share": 75}, "added_cations_1e14_per_cm2": {"C": 5.44, "Dy": 1.81}, "method": "Learned potentials made this structure. NEP89 quenched the two films, and PET-MAD relaxed them, and then, with every mass set to 25 u, melted the middle of the stack at 5000 K, held it at 3200 K for 4.5 ps, cooled it to 1400 K in 9 ps and then to 100 K, and relaxed it. r²SCAN in our DFT code at 500 eV (PAW, Γ point, dipole correction) then relaxed it for up to 12 steps, towards 0.12 eV/Å. Atoms tagged 0 stayed where the potentials put them, and those tagged 2 moved as one body. The undoped stacks' and crystalline oxides' values were calculated beforehand in our DFT code, with the same PAW files. A threshold shift is the vacuum step of a blank, which is the same stack with a layer of HfO₂, less this stack's. The learned potential is poor for open 4f shells, so it melted Y in place of Dy, and only the DFT relaxation tells the two apart. There Dy is trivalent, with its 4f electrons held in the core, so their levels are left out of the gap. In trials with C alone, no chain of bonds joined the silica to the hafnia in 12 of 16 cells. The shift of such a cell is that of two separate faces with the oxide between them, and not of a bonded gate stack. About half of the carbon was free CO₂.", "check_against_measurements": "This method missed its check: for six elements, differences between mean shifts were 0.32 V off, where 0.25 was allowed and predicting no change gives 0.44. That supports a large change's direction, and not its size. The other quantities are unchecked. No measured shift was compared for C. Measured with Dy alone, in other stacks: about −0.25 V from a 1 nm cap, of which an unknown share reached the interface (Van Elshocht et al., Journal of Vacuum Science and Technology B 27, 209, 2009).", "limits": "There is no silicon channel, gate metal or fixed charge, and the layer was put at the interface by hand. The potentials have no explicit long-range electrostatics. PET-MAD's energies favour large dipoles more than r²SCAN's do, so it probably exaggerates differences between layers. The slab's free faces can set its gap. The melt's height is fixed by an assumed volume for each oxide, which the added thickness mostly repeats.", "note": "This is one small glass. Its step scatters from glass to glass by 0.6 to 1.2 V, depending on the layer, so only the mean of many is a prediction. A state's shares are as our DFT code divides it among the atoms, and another division would give other shares.", "caution": "Some of these results are doubtful; see the notes after them.", "zero_of_the_shifts": "The blank only adds HfO₂ to HfO₂, which should shift nothing, yet its vacuum step lies 0.26 ± 0.05 V from that of the stack with no layer, for an unknown cause. So the zero of these shifts is unsure by about that much, and those from the blank were mostly more negative than the measured ones.", "r2SCAN": {"vacuum_step_hafnia_less_silica_eV": 0.05, "slab_gap_eV": 4.217, "highest_filled_state_shares": {"O": 0.95, "Si": 0.0, "Hf": 0.05, "C": 0.0, "Dy": 0.0}, "lowest_empty_state_shares": {"O": 0.71, "Si": 0.24, "Hf": 0.01, "C": 0.02, "Dy": 0.01}, "threshold_shift_V": -1.956, "largest_force_left_eV_per_angstrom": 0.458, "dopants": {"C": {"effective_coordination_number": 2.32, "oxygen_bond_angstrom": 1.201, "share_of_its_oxygens_on_Si": 0.0, "share_of_its_oxygens_on_Hf": 0.36}, "Dy": {"effective_coordination_number": 4.01, "oxygen_bond_angstrom": 2.165, "share_of_its_oxygens_on_Si": 0.0, "share_of_its_oxygens_on_Hf": 0.5}}, "Si_O_Si_bridges": 48, "oxygens_on_one_Si": 0, "O_O_bonds": 0}, "structure_from_the_learned_potentials": {"cell_angstrom": [10.5, 10.5, 30.0], "elements": "O O O O O Si O Si O O O O Si O Si O Si O Si O O O O Si O Si Si Si O Si O O O Si O Si Si O Si Si O O Si O O Si O Si O O O O O O O Si Si O O O O Si O O O O O O Si O O Si O Hf O O O O Hf Hf O O Hf O O Hf O O Hf O Hf O O O O O Hf O Hf O O O O O O O Hf O O O Hf Hf Hf O O Hf O Hf Hf O O O Hf Hf Hf O O O O O O Hf Hf Hf O O Hf O O O O O O Hf O O C O O C O O C O O O Dy C O Dy O O C O O O C", "tags": "00010111010101100110000000010110111000000010110111001100010111111011110112222121121122112121222212112222122121122112121222111122211211121111121211111111111111111111111", "positions_angstrom": [[1.98, 3.914, 7.868], [7.871, 2.614, 7.986], [5.545, 5.747, 6.49], [4.816, 7.806, 10.008], [4.013, 0.08, 5.91], [1.264, 1.523, 11.769], [3.389, 5.369, 10.28], [0.664, 4.642, 11.64], [9.98, 6.447, 5.108], [8.555, 2.524, 12.609], [4.756, 4.007, 8.258], [5.413, 1.073, 11.283], [0.583, 4.335, 8.598], [6.754, 9.563, 10.053], [4.02, 8.628, 11.154], [0.914, 9.46, 8.848], [7.845, 2.907, 6.371], [0.914, 3.078, 11.851], [2.071, 10.454, 9.412], [8.814, 4.104, 5.85], [8.344, 1.584, 5.536], [6.611, 7.559, 8.167], [1.002, 4.284, 5.455], [5.262, 9.753, 6.526], [1.362, 9.98, 6.334], [8.335, 0.04, 6.058], [10.143, 5.045, 5.949], [8.898, 1.113, 11.878], [5.351, 8.254, 5.903], [5.578, 4.408, 12.277], [10.431, 0.731, 12.357], [2.798, 0.661, 8.162], [9.709, 4.959, 12.286], [6.31, 10.237, 11.472], [2.79, 1.313, 12.376], [9.176, 7.733, 5.747], [5.084, 4.227, 6.688], [10.095, 8.07, 7.044], [2.203, 3.553, 6.28], [0.196, 9.522, 7.399], [6.27, 3.27, 6.12], [4.989, 9.603, 8.113], [4.158, 1.99, 11.747], [9.394, 0.018, 7.313], [8.792, 1.325, 10.256], [4.344, 4.127, 9.792], [2.123, 1.965, 5.975], [3.232, 5.98, 11.787], [7.709, 0.051, 12.263], [5.698, 4.334, 10.658], [6.756, 10.362, 6.397], [8.835, 9.25, 5.129], [3.064, 7.576, 11.884], [5.182, 9.238, 12.136], [10.26, 2.956, 8.771], [2.582, 0.539, 6.563], [6.294, 7.138, 6.62], [3.11, 9.741, 10.423], [7.734, 7.048, 5.939], [4.544, 5.596, 12.675], [8.339, 3.859, 10.361], [8.414, 4.022, 11.987], [7.107, 4.639, 12.742], [1.848, 5.416, 12.46], [1.32, 1.094, 10.233], [10.331, 5.324, 7.551], [3.664, 2.771, 10.396], [0.712, 5.028, 10.06], [8.774, 2.664, 9.328], [4.841, 3.044, 12.796], [3.7, 4.014, 5.872], [5.846, 8.633, 9.083], [9.052, 2.429, 20.98], [1.809, 7.383, 23.364], [5.307, 0.7, 24.891], [0.059, 1.013, 23.065], [5.306, 3.507, 24.829], [1.361, 0.506, 17.543], [8.81, 2.132, 23.359], [5.276, 1.449, 19.384], [3.898, 6.641, 15.498], [1.807, 0.7, 24.887], [3.597, 3.672, 20.782], [8.738, 3.357, 15.835], [5.311, 8.76, 24.838], [5.31, 7.384, 23.368], [6.988, 2.25, 18.881], [1.79, 10.163, 21.037], [3.56, 10.048, 24.463], [1.721, 7.643, 21.26], [0.061, 10.05, 24.461], [8.587, 9.071, 18.936], [3.559, 1.014, 23.071], [8.81, 5.947, 24.889], [5.304, 5.946, 24.891], [7.063, 8.792, 22.886], [1.951, 1.087, 19.51], [0.059, 6.266, 23.069], [10.217, 9.824, 17.766], [4.759, 5.079, 20.119], [1.808, 5.946, 24.884], [3.559, 6.267, 23.069], [1.805, 3.507, 24.824], [7.058, 6.268, 23.076], [0.638, 2.8, 18.952], [3.552, 3.536, 22.874], [0.056, 4.796, 24.454], [6.531, 10.466, 19.955], [0.059, 8.787, 22.883], [10.082, 5.436, 19.732], [0.147, 3.66, 20.671], [3.555, 4.797, 24.455], [5.308, 2.132, 23.362], [9.092, 0.91, 17.514], [5.278, 7.994, 21.068], [7.06, 10.05, 24.467], [5.085, 2.244, 21.2], [1.808, 2.132, 23.355], [7.223, 8.794, 20.765], [1.812, 8.758, 24.833], [8.808, 3.508, 24.828], [0.054, 3.538, 22.871], [1.587, 6.4, 19.418], [5.115, 6.638, 19.043], [10.456, 9.201, 20.897], [4.666, 5.562, 17.307], [7.057, 3.541, 22.876], [7.059, 1.017, 23.078], [8.811, 8.759, 24.841], [8.946, 7.597, 21.162], [8.69, 10.19, 21.29], [7.057, 4.797, 24.46], [8.391, 1.037, 19.633], [3.368, 8.889, 20.788], [1.433, 3.492, 15.557], [8.814, 0.701, 24.888], [8.983, 6.983, 19.06], [1.936, 4.864, 20.664], [3.322, 7.536, 19.255], [0.339, 8.072, 19.078], [5.468, 0.331, 14.856], [3.568, 8.79, 22.881], [9.142, 6.7, 17.042], [8.81, 7.386, 23.369], [10.455, 0.302, 19.618], [1.658, 5.833, 17.6], [1.888, 9.437, 14.303], [7.864, 7.65, 13.048], [1.795, 2.355, 21.217], [4.569, 6.655, 16.564], [6.432, 3.166, 15.777], [2.547, 10.119, 14.97], [9.969, 7.184, 16.156], [3.491, 2.511, 19.106], [5.14, 7.682, 17.077], [7.714, 8.92, 14.982], [0.312, 2.414, 16.887], [7.79, 8.287, 14.012], [1.224, 8.763, 13.636], [1.926, 5.471, 15.553], [5.196, 0.592, 17.138], [10.428, 6.458, 15.248], [5.326, 0.45, 15.99], [10.297, 8.435, 16.244], [3.757, 10.445, 19.539], [7.04, 7.024, 19.41], [7.576, 3.253, 15.82]]}, "structure_after_r2SCAN": {"cell_angstrom": [10.5, 10.5, 30.0], "elements": "O O O O O Si O Si O O O O Si O Si O Si O Si O O O O Si O Si Si Si O Si O O O Si O Si Si O Si Si O O Si O O Si O Si O O O O O O O Si Si O O O O Si O O O O O O Si O O Si O Hf O O O O Hf Hf O O Hf O O Hf O O Hf O Hf O O O O O Hf O Hf O O O O O O O Hf O O O Hf Hf Hf O O Hf O Hf Hf O O O Hf Hf Hf O O O O O O Hf Hf Hf O O Hf O O O O O O Hf O O C O O C O O C O O O Dy C O Dy O O C O O O C", "tags": "00010111010101100110000000010110111000000010110111001100010111111011110112222121121122112121222212112222122121122112121222111122211211121111121211111111111111111111111", "positions_angstrom": [[1.98, 3.914, 7.868], [7.871, 2.614, 7.986], [5.545, 5.747, 6.49], [4.796, 7.797, 9.994], [4.013, 0.08, 5.91], [1.243, 1.517, 11.767], [3.373, 5.352, 10.308], [0.638, 4.633, 11.615], [9.98, 6.447, 5.108], [8.548, 2.494, 12.609], [4.756, 4.007, 8.258], [5.403, 1.075, 11.285], [0.583, 4.335, 8.598], [6.738, 9.558, 10.05], [4.0, 8.611, 11.148], [0.914, 9.46, 8.848], [7.845, 2.907, 6.371], [0.875, 3.067, 11.776], [2.068, 10.453, 9.413], [8.814, 4.104, 5.85], [8.344, 1.584, 5.536], [6.611, 7.559, 8.167], [1.002, 4.284, 5.455], [5.262, 9.753, 6.526], [1.362, 9.98, 6.334], [8.335, 0.04, 6.058], [10.143, 5.045, 5.949], [8.887, 1.086, 11.872], [5.351, 8.254, 5.903], [5.566, 4.409, 12.273], [10.42, 0.71, 12.351], [2.798, 0.661, 8.162], [9.694, 4.947, 12.276], [6.291, 10.235, 11.466], [2.765, 1.327, 12.368], [9.176, 7.733, 5.747], [5.084, 4.227, 6.688], [10.095, 8.07, 7.044], [2.203, 3.553, 6.28], [0.196, 9.522, 7.399], [6.27, 3.27, 6.12], [4.989, 9.603, 8.113], [4.137, 1.988, 11.739], [9.394, 0.018, 7.313], [8.79, 1.309, 10.248], [4.332, 4.124, 9.795], [2.123, 1.965, 5.975], [3.216, 5.971, 11.822], [7.693, 0.028, 12.254], [5.689, 4.33, 10.654], [6.756, 10.362, 6.397], [8.835, 9.25, 5.129], [3.039, 7.568, 11.875], [5.16, 9.234, 12.116], [10.26, 2.956, 8.771], [2.582, 0.539, 6.563], [6.294, 7.138, 6.62], [3.102, 9.736, 10.42], [7.734, 7.048, 5.939], [4.557, 5.614, 12.664], [8.328, 3.836, 10.372], [8.404, 3.996, 12.003], [7.092, 4.596, 12.75], [1.816, 5.393, 12.454], [1.307, 1.082, 10.231], [10.331, 5.324, 7.551], [3.664, 2.751, 10.369], [0.697, 5.047, 10.045], [8.774, 2.657, 9.333], [4.798, 3.059, 12.774], [3.7, 4.014, 5.872], [5.836, 8.624, 9.085], [8.136, 2.504, 20.554], [0.892, 7.466, 22.956], [4.39, 0.783, 24.484], [-0.858, 1.097, 22.658], [4.389, 3.59, 24.422], [0.448, 0.579, 17.123], [7.893, 2.216, 22.952], [4.362, 1.531, 18.994], [3.084, 6.646, 15.071], [0.89, 0.784, 24.479], [2.672, 3.746, 20.381], [7.789, 3.721, 16.286], [4.394, 8.844, 24.43], [4.393, 7.468, 22.961], [6.077, 2.314, 18.43], [0.875, 10.241, 20.617], [2.643, 10.132, 24.056], [0.805, 7.728, 20.853], [-0.856, 10.134, 24.054], [7.672, 9.149, 18.506], [2.642, 1.098, 22.664], [7.892, 6.031, 24.482], [4.387, 6.03, 24.484], [6.146, 8.876, 22.479], [1.038, 1.16, 19.102], [-0.858, 6.35, 22.662], [9.306, 9.887, 17.336], [3.85, 5.14, 19.712], [0.89, 6.03, 24.477], [2.642, 6.351, 22.662], [0.888, 3.591, 24.417], [6.141, 6.351, 22.669], [-0.276, 2.867, 18.554], [2.635, 3.62, 22.467], [-0.861, 4.88, 24.046], [5.625, 10.553, 19.548], [-0.858, 8.871, 22.476], [9.167, 5.509, 19.344], [-0.767, 3.735, 20.271], [2.638, 4.88, 24.048], [4.391, 2.216, 22.955], [8.192, 0.962, 17.048], [4.359, 8.068, 20.638], [6.143, 10.134, 24.06], [4.178, 2.327, 20.791], [0.891, 2.215, 22.948], [6.31, 8.878, 20.354], [0.895, 8.842, 24.425], [7.89, 3.592, 24.42], [-0.863, 3.622, 22.463], [0.672, 6.468, 19.031], [4.208, 6.712, 18.667], [9.55, 9.279, 20.49], [3.755, 5.571, 16.923], [6.14, 3.625, 22.469], [6.142, 1.101, 22.67], [7.894, 8.843, 24.434], [8.039, 7.684, 20.742], [7.782, 10.268, 20.866], [6.14, 4.881, 24.053], [7.49, 1.109, 19.212], [2.454, 8.964, 20.382], [0.578, 3.468, 15.108], [7.897, 0.784, 24.481], [8.069, 7.049, 18.666], [1.018, 4.94, 20.279], [2.407, 7.608, 18.848], [-0.58, 8.133, 18.665], [4.794, 0.512, 14.49], [2.65, 8.874, 22.474], [8.292, 6.804, 16.636], [7.893, 7.47, 22.962], [9.54, 0.361, 19.182], [0.778, 5.8, 17.248], [1.369, 9.047, 14.053], [7.257, 7.49, 13.042], [0.876, 2.427, 20.806], [3.725, 6.65, 16.164], [5.588, 3.288, 15.706], [1.96, 9.753, 14.759], [9.169, 7.225, 15.771], [2.573, 2.589, 18.706], [4.316, 7.671, 16.668], [6.697, 8.787, 14.875], [-0.59, 2.477, 16.493], [6.975, 8.134, 13.961], [0.776, 8.353, 13.335], [1.133, 5.437, 15.218], [4.177, 0.713, 16.714], [9.662, 6.446, 14.925], [4.49, 0.607, 15.597], [9.488, 8.483, 15.798], [2.858, 10.525, 19.148], [6.13, 7.109, 19.004], [6.673, 3.469, 16.041]]}, "notes_on_the_results": {"known_limit": "Where our DFT code holds a lanthanide's 4f shell in the core, it uses pslibrary's PAW files with an added f projector. That projector was set by agreement with VASP, so a repeat in VASP isn't wholly independent. "}, "run_times": ["melt and quench of 2 cells with the learned potential PET-MAD, 64 runs (167 atoms): 2,157 to 5,094 s each on 4 vCPUs (AMD EPYC, Intel Xeon).", "r²SCAN relaxation in our DFT code, 122 runs (167 atoms): 182 to 1,385 s each on 16 vCPUs (AMD EPYC, Intel Xeon).", "HSE06 single point in our DFT code, 4 runs (167 atoms): 470 to 719 s each on 16 vCPUs (AMD EPYC).", "r²SCAN relaxation in our DFT code (167 atoms): 643 s on 16 vCPUs (AMD EPYC)."]}